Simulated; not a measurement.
{"formula": "Mg4Ir2GeSi", "space_group": "P-6m2", "property": "phonon-limited electrical resistivity", "method": {"name": "Harmonic phonons and their coupling to the electrons by linear response in r²SCAN, without spin–orbit coupling, and then the Boltzmann equation, whose result our own script scales to the converged plasma energy", "program": "dft", "known_error": "In our tests it gave 0.35 to 1.6 times the measured resistivities of 37 compounds, and typically 0.85 times."}, "notes": ["Ge and Si are ordered here on sites with like surroundings, over which a real sample may mix them at random. The resistivity is the ordered model's. Scattering by disorder is left out, and can far outweigh the phonons', so the disordered alloy's may be many times higher.", "The mesh of phonons stands for a supercell 13 Å wide. The electrons' smearing of 0.4 eV, with which the phonons were calculated, can hide a weak charge-density wave. For the sums over the Fermi surface, the phonons and their coupling were interpolated onto a much denser mesh.", "The resistivity that is given without an axis is the inverse of the conductivity's mean over directions, the mean free path is a mean too, and the plasma energy a root mean square.", "Spin–orbit coupling is left out, which may matter with Ir.", "In our tests on 20 superconductors, λ in r²SCAN was typically 1.5 times the value inferred from experiment."], "caution": "Some of these results are doubtful; see the notes after them.", "values": {"resistivity_300K_microohm_cm": 11, "resistivity_by_axis_300K_microohm_cm": {"a": 7.1, "c": 240}, "resistivity_rise_300K_percent_per_K": 0.38, "resistivity_77K_microohm_cm": 1.5, "resistivity_of_8nm_wire_along_best_of_three_axes_300K_microohm_cm": 16, "current_weighted_mean_free_path_300K_nm": 18, "drude_lifetime_300K_fs": 18, "electronic_thermal_conductivity_by_wiedemann_franz_300K_W_per_m_K": 70, "plasma_energy_eV": 5.1, "plasma_energy_by_axis_eV": {"a": 6.2, "c": 1.0}, "root_mean_square_fermi_speed_1e6_m_per_s": 0.9, "states_of_both_spins_at_fermi_level_per_eV_per_atom": 0.21, "electron_phonon_coupling_lambda": 0.24, "transport_electron_phonon_coupling": 0.26, "phonon_energy_below_which_half_of_the_transport_coupling_lies_meV": 15, "phonon_energy_below_which_half_of_the_resistivity_at_77K_lies_meV": 12}, "structure": {"cell": {"a": 4.219, "c": 8.79}, "sites": [["Mg", "2g", 0, 0, 0.3346], ["Mg", "2h", "1/3", "2/3", 0.1685], ["Ir", "1a", 0, 0, 0], ["Ir", "1d", "1/3", "2/3", 0.5], ["Ge", "1e", "2/3", "1/3", 0], ["Si", "1f", "2/3", "1/3", 0.5]], "relaxed_in": "r²SCAN", "starting_structure": "a calculated one from the Open Quantum Materials Database"}, "ground_state": {"method": "r²SCAN", "program": "dft", "energy_above_hull_meV_per_atom": 5, "magnetic_order": "none"}, "notes_on_the_results": {"notes": ["In μΩ cm, the resistivity is 1207 times the transport coupling, λ_tr, over the square of the plasma energy in eV, times 0.93 for how fully 300 K excites the phonons, and times 0.96 for the rest: the current favours the states that scatter least, and the bands change within kT of the Fermi level. The rise with temperature and the value at 77 K are by Ziman's formula, which at 77 K lay 10 to 80% above the full Boltzmann equation in our tests.", "The wire is a square one along a, the best of three directions at right angles, whose walls scatter every electron diffusely. Wires in other directions may differ: in our two tests on cubic metals, they gave up to 7% more in NiAl, and about twice as much in ReO₃.", "The mean free path isn't scaled to the converged plasma energy, and its convergence with the mesh for the Fermi surface wasn't checked. With an eighth of the points on the mesh for the Fermi surface, the resistivity comes out within 1%, and the wire's differs by under 1%. The full mesh's density of states is within 3% of the converged one. The phonons' own mesh wasn't refined. At q = (0.5, 0, 0) and q = (0.5, 0, 0.5) in the reciprocal axes of the cell that is given, where a distortion would double the primitive cell, the phonons are merely interpolated, so an instability there could be missed."]}, "run_times": {"this_property": ["r²SCAN single point, 2 runs (8 atoms): 6 s (108 k-points) and 18 s (864 k-points) on 4 vCPUs (Intel Xeon).", "r²SCAN relaxation (8 atoms, 405 k-points, 5 steps): 18 s on 4 vCPUs (Intel Xeon).", "r²SCAN DFPT electron–phonon coupling with its ground state, Boltzmann resistivity and Eliashberg equations (8 atoms, 486 k-points, 18-point q-mesh, 9,216-point fine k- and q-mesh): 13 min on 60 vCPUs (Intel Xeon).", "Together these used 13 vCPU-hours."]}}